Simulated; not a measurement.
{"formula": "Na2Ga2SeS2", "space_group": "C2/m", "property": "relaxed structure and formation energy", "method": {"name": "r²SCAN", "program": "dft", "known_error": "On compounds other than oxides and halides in our tests, it missed measured formation enthalpies by 0.06 eV per atom and volumes by 1.6% on average. Its competing phases and elements may have used any of our builds. Put on one zero, their energies agreed within 0.13 meV per atom in nine of ten, but about one magnetic run in fifty ended in another state."}, "notes": ["A learned potential took the relaxation's first steps, and DFT finished it. No distortion of lower symmetry was looked for, except any that an order of spins or orbitals brings, so the crystal may be unstable against one.", "The hull is built from a list of measured and predicted phases of these elements, in the same method. Most of those were relaxed by a learned potential and then loosely by DFT, which in a few left the potential's cell as it was.", "A label such as Na1 counts that element's sites, in the structure's order.", "The formation energy is relative to bcc Na, α-Ga, trigonal Se and orthorhombic S₈.", "Our list of phases has no other structure of this formula, so none was compared.", "The gap in r²SCAN is typically 20 to 30% too narrow, by our tests."], "values": {"formation_energy_eV_per_atom": -1.071, "energy_above_hull_meV_per_atom": 3, "cohesive_energy_eV_per_atom": 3.39, "band_gap_eV": 2.21, "gap_is_direct": true, "least_direct_gap_eV": 2.21, "density_g_per_cm3": 3.5, "volume_Å3_per_atom": 22.27, "magnetic_order": "none", "dimensions_of_bonding": 3, "is_polar": false, "nearest_neighbours_Å": {"Ga–S": 2.33, "Ga–Se": 2.47, "Na–S": 2.86, "Na–Se": 2.94}, "neighbours": {"Na1": "2 Se at 2.94 Å and 4 S at 2.95 Å [NaSe₂S₄ octahedron, angles 80 to 100°]", "Na2": "2 Se at 3.02 Å and 4 S at 3.21 Å [NaSe₂S₄ octahedron, angles 78 to 102°]", "Na3": "4 S (2 at 2.86 and 2 at 2.93 Å) and 2 Se at 2.98 Å [NaS₄Se₂ octahedron, angles 81 to 101°]", "Ga": "2 S at 2.33 and 2.34 Å, 1 Ga at 2.41 Å and 1 Se at 2.47 Å [GaS₂Se, with angles of 104, 105 and 107°]", "Se": "2 Ga at 2.47 Å (110° apart) and 4 Na (1 at 2.94, 2 at 2.98 and 1 at 3.02 Å)", "S": "2 Ga at 2.33 and 2.34 Å (106° apart) and 4 Na at 2.86 to 3.21 Å"}, "shortest_distances_of_other_pairs_Å": {"Na–Ga": 3.58, "Na–Na": 3.81}, "lowest_mixture_of_other_formulas": [{"formula": "Na2Ga2S3", "space_group": "C2/m", "share_of_atoms": 0.667, "formation_energy_eV_per_atom": -1.103, "structure_is_by_analogy": true}, {"formula": "Na2Ga2Se3", "space_group": "C2/m", "share_of_atoms": 0.333, "formation_energy_eV_per_atom": -1.017, "structure_is_from": "the Materials Project"}], "energy_above_that_mixture_meV_per_atom": 3}, "structure": {"cell": {"a": 6.606, "b": 11.603, "c": 8.406, "beta": 104.55}, "sites": [["Na", "2a", 0, 0, 0], ["Na", "2d", 0, 0.5, 0.5], ["Na", "4g", 0, 0.3358, 0], ["Ga", "8j", 0.0469, 0.1748, 0.6481], ["Se", "4i", 0.249, 0, 0.7555], ["S", "8j", 0.2338, 0.1742, 0.2308]], "relaxed_in": "r²SCAN", "before_relaxation": {"source": "a calculated one, made by putting other elements into a structure from the Materials Project or the Crystallography Open Database and relaxing it with the learned potential PET-OMat", "space_group": "C2/m", "cell": {"a": 6.685, "b": 11.755, "c": 8.495, "beta": 104.76}, "sites": [["Na", "2a", 0, 0, 0], ["Na", "2d", 0, 0.5, 0.5], ["Na", "4g", 0, 0.3338, 0], ["Ga", "8j", 0.047, 0.1745, 0.6482], ["Se", "4i", 0.2499, 0, 0.7558], ["S", "8j", 0.2338, 0.1742, 0.2317]]}}, "notes_on_the_results": {"notes": ["Through their 2 Se and 4 S, Na1 and Na3 each share edges with 8 Na and 4 Ga, and corners with 2 Na (Na–Se/S–Na 178 to 179°) and 4 Ga. Through its 2 Se and 4 S, Na2 shares edges with 6 Na, and corners with 6 Na (Na–Se/S–Na 178 to 179°) and 12 Ga. Through its 1 Se and 2 S, Ga shares edges with 3 Na, and corners with 6 Na and 3 Ga (Ga–S/Se–Ga 106 to 110°).", "No moments survive from a start with parallel spins.", "The band gap is direct, at the zone-boundary point k = (0, 0, 0.5). Here k is in the reciprocal axes of the conventional cell."]}, "run_times": {"relaxation_and_ground_state": ["The learned potential PET-MAD, first guess at the structure, which DFT may not use (14 atoms): 11 s on 4 vCPUs (Intel Xeon).", "r²SCAN single point, 2 runs (14 atoms): 23 s (30 k-points, spin-polarised) and 31 s (120 k-points) on 4 vCPUs (Intel Xeon).", "r²SCAN relaxation (14 atoms, 30 k-points, 6 steps): 5 s on 16 vCPUs (AMD EPYC).", "r²SCAN single point with band energies (14 atoms, 30 k-points, bands at 70 k-points): 15 s on 16 vCPUs (Intel Xeon).", "r²SCAN single point with band energies (14 atoms, 30 k-points, bands at 5 k-points): 16 s on 4 vCPUs (Intel Xeon).", "Together these used 11 vCPU-minutes."]}}